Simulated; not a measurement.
{"formula": "NaBa2OsO6", "space_group": "Fm-3m", "property": "relaxed structure and formation energy", "method": {"name": "r²SCAN", "program": "dft", "known_error": "On oxides and halides in our tests, it missed measured formation enthalpies by 0.07 eV per atom and volumes by 1% on average. Its competing phases and elements may have used any of our builds. Put on one zero, their energies agreed within 0.13 meV per atom in nine of ten, but about one magnetic run in fifty ended in another state."}, "notes": ["A learned potential took the relaxation's first steps, and DFT finished it. No distortion of lower symmetry was looked for, except any that an order of spins or orbitals brings, so the crystal may be unstable against one.", "The values with spin–orbit coupling rest on a further run, with no atom moved and the spins started along c. All the others leave it out.", "The hull is built from a list of measured and predicted phases of these elements, in the same method. Most of those were relaxed by a learned potential and then loosely by DFT, which in a few left the potential's cell as it was.", "In our tests the cohesive energies of 22 transition metals missed by 0.4 eV per atom on average, and a compound carries its elements' errors in proportion.", "The states at the Fermi level are averaged over about 0.1 eV.", "The formation energy is relative to bcc Na, bcc Ba, hcp Os and O₂ molecules.", "Our list of phases has no other structure of this formula, so none was compared.", "Without a U, r²SCAN can turn an insulating oxide or halide with moments into a metal.", "The magnetic orders were compared without spin–orbit coupling, which is strong on Os, and can change which is lowest.", "r²SCAN can give a metal moments that are too large, or that the real one lacks, and can choose the wrong order."], "caution": "Some of these results are doubtful; see the notes after them.", "structure": {"cell": {"a": 8.278}, "sites": [["Na", "4a", 0, 0, 0], ["Ba", "8c", 0.25, 0.25, 0.25], ["Os", "4b", 0.5, 0.5, 0.5], ["O", "24e", 0.2728, 0, 0]], "relaxed_in": "r²SCAN", "before_relaxation": {"source": "a measured one from the Crystallography Open Database", "space_group": "Fm-3m", "cell": {"a": 8.287}, "sites": [["Na", "4a", 0, 0, 0], ["Ba", "8c", 0.25, 0.25, 0.25], ["Os", "4b", 0.5, 0.5, 0.5], ["O", "24e", 0.2744, 0, 0]]}}, "values": {"formation_energy_eV_per_atom": -2.208, "energy_above_hull_meV_per_atom": 0, "cohesive_energy_eV_per_atom": 5.24, "band_gap_eV": 0.0, "states_at_fermi_level_per_eV_per_atom": 0.38, "unenhanced_sommerfeld_coefficient_mJ_per_K2_per_mol_of_atoms": 0.9, "density_g_per_cm3": 6.84, "volume_Å3_per_atom": 14.18, "magnetic_order": "ferromagnetic", "kind_of_order_is_decided_in_this_method": true, "net_moment_μB_per_formula_unit": 1.0, "formation_energy_with_spin_orbit_eV_per_atom": -2.213, "band_gap_with_spin_orbit_eV": 0.0, "states_at_fermi_level_with_spin_orbit_per_eV_per_atom": 0.35, "dimensions_of_bonding": 3, "is_polar": false, "nearest_neighbours_Å": {"Os–O": 1.88, "Na–O": 2.26, "Ba–O": 2.93}, "neighbours": {"Na": "6 O at 2.26 Å [NaO₆ octahedron]", "Ba": "12 O at 2.93 Å [BaO₁₂ cuboctahedron]", "Os": "6 O at 1.88 Å [OsO₆ octahedron]", "O": "1 Os at 1.88 Å, 1 Na at 2.26 Å and 4 Ba at 2.93 Å"}, "shortest_distances_of_other_pairs_Å": {"Na–Ba": 3.58, "Ba–Os": 3.58}, "lowest_mixture_of_other_formulas": [{"formula": "Ba11Os4O24", "space_group": "I4_1/a", "share_of_atoms": 0.52, "formation_energy_eV_per_atom": -2.364, "structure_is_from": "the Materials Project"}, {"formula": "Ba2OsO6", "space_group": "P-3m1", "share_of_atoms": 0.24, "formation_energy_eV_per_atom": -2.123, "structure_is_from": "our own calculations"}, {"formula": "Na5OsO6", "space_group": "C2/m", "share_of_atoms": 0.24, "formation_energy_eV_per_atom": -1.619, "structure_is_from": "the Materials Project"}], "energy_above_that_mixture_meV_per_atom": -81}, "measured": ["Measured at an unlisted temperature: a = 8.287 Å (Stitzer et al., Solid State Sciences 4, 311, 2002; COD 1535159). The relaxed volume is 0.3% smaller. In the measured cell, the relaxed fractional coordinates put every atom within 0.02 Å of its measured place.", "The measured net moment is about 0.2 μB per formula unit, the net moment of a canted antiferromagnet, at a low temperature, by magnetisation measurements, on a single crystal (quoted by Garcia et al., arXiv:2210.05077, 2022).", "The measured Néel temperature is about 6.8 K, of a canted order with a weak net moment, on a single crystal (quoted by Garcia et al., arXiv:2210.05077, 2022).", "The measured Weiss temperature is −10 K (quoted by Feng et al., arXiv:1612.05041, 2016).", "A measured moment includes the orbital part, which a calculation without spin–orbit coupling leaves out.", "Measured: saturation moment per atom 0.02 μB (magnetization).", "Measured: saturation moment per atom 0.02 μB (double perovskite).", "Measured: volume 14.23 Å³/atom (diffraction)."], "notes_on_the_results": {"notes": ["Through its 6 O, Na shares faces with 8 Ba, and corners with 6 Os. Through its 12 O, Ba shares faces with 4 Na, 6 Ba and 4 Os, and corners with 12 Ba. Through its 6 O, Os shares faces with 8 Ba, and corners with 6 Na.", "The relaxed crystal is itself among the listed phases, one from the Materials Project, and the Materials Project or the COD lists a sample in its space group.", "The Os ions lie on a symmetry axis and, by a rough count from the net moment, may have their d level partly filled. Uniform strains that split it led to no clearly lower state, but no run started from a Jahn–Teller distortion that alternates from ion to ion. So r²SCAN could have missed a gap that needs such a distortion, or an order of the orbitals or charges."]}, "run_times": {"relaxation_and_ground_state": ["r²SCAN single point, 12 runs: from 5 s (10 atoms, 6×6×6 k-mesh, light settings) to 18 s (20 atoms, 108 k-points, spin-polarised, light settings) on 4 vCPUs (AMD EPYC), summing to 1.9 min.", "r²SCAN single point, 4 runs (spin-polarised): from 8 s (20 atoms, 108 k-points, light settings) to 35 s (40 atoms, 256 k-points) on 16 vCPUs (AMD EPYC), summing to 80 s.", "r²SCAN relaxation, 3 runs (spin-polarised): from 7 s (10 atoms, 7×7×7 k-mesh, 5 steps) to 49 s (40 atoms, 256 k-points, 4 steps) on 16 vCPUs (AMD EPYC), summing to 73 s.", "r²SCAN single point with band energies (10 atoms, 1,024 k-points, bands at 68 k-points, spin-polarised): 8 s on 16 vCPUs (AMD EPYC).", "r²SCAN single point with band energies, 2 runs (10 atoms, 1,024 k-points, spin-polarised): 13 s (bands at 12 k-points) and 18 s (bands at 11 k-points) on 4 vCPUs (AMD EPYC).", "r²SCAN single point with density of states (10 atoms, 5×5×5 k-mesh, 10×10×10 k-mesh for the density of states, spin-polarised): 15 s on 4 vCPUs (AMD EPYC).", "r²SCAN+SOC single point with density of states (10 atoms, 5×5×5 k-mesh, 10×10×10 k-mesh for the density of states): 41 s on 16 vCPUs (AMD EPYC).", "Together these used 64 vCPU-minutes."]}}